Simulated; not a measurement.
{"fragment": "CH3CHCHCH", "formula": "C4H6", "face": "PtSi(011)", "about": "Part of a network of reactions for the thermal atomic layer deposition of PtSi on itself. The slab was cut from the crystal at rev-vdW-DF2's lattice (a = 5.657, b = 3.626, c = 5.967 Å), and is 8.2 Å thick, with its lowest 50% of atoms held and Si outermost. In rev-vdW-DF2 it had the lowest surface energy of 37 endings of 9 low-index faces that aren't polar, each in its smallest cell, at chemical potentials midway between those of the film's equilibria with its two neighbouring solids. In rev-vdW-DF2's tests of this slab with Cl, CO and an adatom, a finer k-mesh than the energies' moved an energy of adsorption by up to 0.02 eV (1.4%), and more held layers by 0.11 eV (9.7%), where the percentages are of those energies' mean size.", "method": "Plane-wave PAW DFT. rev-vdW-DF2 made the structures and vibrations, from starts that learned potentials proposed, and r²SCAN+rVV10, optB88-vdW and RPBE are single points on those structures. optB88-vdW is close kin to rev-vdW-DF2, so their agreement shows little, and RPBE has no dispersion, so it binds large fragments too weakly. A star marks what is adsorbed. Each fragment is alone in its cell on a clean face, where a film that grows is crowded and rough. Energies are electronic, with no zero-point energy unless they say so. The slab is Pt48Si48, with its lowest 48 atoms held, in a cell of 1.58 nm² by 25 Å, with a dipole correction. Its k-mesh is 2×2 shifted for structures and 2×2 shifted for energies, which are extrapolated from a Gaussian smearing of 0.2 eV. Each energy had a search for lower electronic states. rev-vdW-DF2's also tested for a magnet, and the other methods have spin only where it found one. Free molecules and solids were relaxed in rev-vdW-DF2 too, in cells and meshes of their own, and each method has one cutoff for them and the slab. Atoms count as bonded within 1.22 times the sum of their covalent radii plus 0.1 Å, and hollows of different stacking aren't told apart. Wavenumbers are with the slab held still, so by the reduced mass the stretch of a bond to one of its atoms is too low, by up to about half where that atom is much the lighter.", "search": "The learned potential PET-MAD relaxed 112 starts, which were made by docking it at random sites. It then tried 64 changes to the lowest. Another learned potential relaxed 144 more starts. DFT relaxed 4 of the proposed structures.", "known_errors": ["Against 9 binding energies of H, O and small molecules on Ru, Rh and Ir, derived from measurements, the mean absolute error was 0.33 eV (29% of the mean size) in rev-vdW-DF2, 0.49 (43%) in r²SCAN+rVV10, 0.33 (29%) in optB88-vdW and 0.29 (25%) in RPBE. In rev-vdW-DF2, all of them were too strong. RPBE's error is mostly that of NH₃ and two alkanes, which it binds too weakly or not at all. In rev-vdW-DF2, 7 differences between them of over 0.2 eV (0.61 on average) were 25% off, and 100% had the right sign. So rev-vdW-DF2 missed our pass mark (0.2 eV and 25%, with differences under 50% off and 85% right in sign). Trends between faces are barely tested. No measured case had a halogen, a precursor or a large ligand, or was on Mo or a compound.", "A random 75 early fragments were searched again, about three times as hard and from another seed. In rev-vdW-DF2 that found a state over 0.1 eV lower (3% of a mean formation energy) in 6 of them, by at most 0.8 eV. The larger ones among them had had about 50 to 65 starts on PET-MAD, where later ones have 112."], "formation_energy_eV": {"reaction": "4 CH4(g) → CH3CHCHCH* + 5 H2(g)", "rev-vdW-DF2": 2.57, "r²SCAN+rVV10": 2.72, "optB88-vdW": 2.51, "RPBE": 3.61, "range": "1.10 eV, 39% of their mean size (0.21 eV without RPBE)", "signs": "agree"}, "in_rev-vdW-DF2": {"bonded": "C to 1 Si (×2)", "bonds_to_the_slab_Å": {"C1–Si(s)": [1.86], "C5–Si(s)": [1.93]}, "own_bonds_Å": {"C1–C3": 1.36, "C3–C5": 1.51, "C5–C7": 1.53}, "bader_charge_e": -1.23, "bader_charges_e": {"C1": -0.74, "C3": -0.02, "C5": -0.6, "C7": 0.02}, "work_function_eV": {"clean": 5.07, "with_it": 4.68}, "largest_move_of_a_slab_atom_Å": 0.14, "poses_and_their_eV_above_it_on_the_structures_mesh": [["C to 1 Si (×2)", 0.0], ["C to 1 Si (×2)", 0.03]], "structure_Å": "C1 0.00 0.00 1.71; H2 0.87 0.23 2.34; C3 -0.95 -0.78 2.29; H4 -0.74 -1.10 3.32; C5 -2.29 -1.30 1.81; H6 -3.01 -0.45 1.80; C7 -2.82 -2.41 2.73; H8 -2.86 -2.06 3.77; H9 -3.84 -2.71 2.44; H10 -2.18 -3.30 2.69; Si(s) 0.03 0.62 -0.04; Si(s) -2.29 -1.83 -0.04"}, "run_times": ["a search for a fragment's poses with the learned potential PET-MAD (106 atoms): 789 s on 16 vCPUs (Intel Xeon).", "relaxations with a learned potential, and not DFT (106 atoms): 28 s on one shared H100.", "rev-vdW-DF2 relaxation of a slab, 5 runs (96 to 106 atoms): 43 to 614 s each on 16 vCPUs (AMD EPYC, Intel Xeon).", "rev-vdW-DF2 single point on a slab, with a search for lower electronic states, 3 runs (96 to 106 atoms): 25 to 431 s each on 16 vCPUs (AMD EPYC, Intel Xeon).", "r²SCAN+rVV10 single point on a slab, with a search for lower electronic states, 2 runs (96 to 106 atoms): 137 to 206 s each on 16 vCPUs (AMD EPYC).", "optB88-vdW single point on a slab, with a search for lower electronic states, 2 runs (96 to 106 atoms): 42 to 149 s each on 16 vCPUs (AMD EPYC, Intel Xeon).", "RPBE single point on a slab, with a search for lower electronic states, 2 runs (96 to 106 atoms): 25 to 55 s each on 16 vCPUs (AMD EPYC).", "rev-vdW-DF2 force constants of an adsorbate by finite differences in the DFT code, 2 runs (106 atoms): 597 to 2,631 s each on 16 vCPUs (AMD EPYC, Intel Xeon)."]}